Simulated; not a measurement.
{"formula": "CaYbZn4", "space_group": "Imm2", "property": "orbital make-up of the electronic states", "method": {"name": "r²SCAN, with Löwdin's projections of the states", "program": "our DFT code", "known_error": "In our tests on 61 crystals, our DFT code and VASP agreed within 0.05 eV on a centre and 1 point on a share nine times in ten, but another choice of orbitals often changes a share by 10 to 60% of itself, and typically moves a centre by 0.1 eV, or by 0.3 for an early metal's d and 0.7 for a metal's p."}, "notes": ["Our DFT code projects the states on free atoms' orbitals, made orthogonal by Löwdin's method, and our own script averages over energy, so counts and shares are approximate.", "A shell's centre is the mean energy of the middle 80% of its filled states, over all its element's atoms, and its marks are the means around their 10% and 90% points. Its count includes its share of the bonds, so a formally empty shell has one too.", "In our tests against measurement (in arXiv:1505.05245 and arXiv:2007.11150), r²SCAN put the d states of Zn and Cd 1.6 to 3.2 eV too high.", "Energies are from the Fermi level, and states are counted down to −12 eV, or −17 for Yb 5d and Zn 3d. A shell may have gaps between its marks, so its centre is a mean and needn't be a level. Weight in a distant band can pull a mark far out, and the centre too.", "Densities of states are of both spins, and are converged to about 5%, except beside narrow peaks and in dips. Those at the Fermi level are averaged over about 0.1 eV, so beside a steep edge they take in its tail.", "The rest of the states lies in shells that aren't named, such as most elements' outer s, or in no orbital, as between the atoms. Most metals' empty p shells aren't projected on, so their neighbours' counts and shares take in part of that weight.", "The empty d shell of Ca is projected on for the shares, and not for the counts.", "The d shells of Ca and Yb are wide enough to take in part of the neighbours' states, so their weight in the filled states and at the Fermi level can be too high.", "These states are calculated without spin–orbit coupling, which would split Yb 4f.", "The remaining notes are on the crystal's structure and ground state.", "r²SCAN binds trivalent Yb too weakly, by about 0.6 eV for each Yb atom beyond its usual error, and divalent YbCl₂ by 0.4, in our tests against measurement. It also puts Yb's filled 4f levels too high, which narrows the gap of a compound of divalent Yb or closes it."], "caution": "The crystal's structure or ground state is in some doubt; see the notes after the results.", "structure": {"cell": {"a": 4.497, "b": 7.227, "c": 7.421}, "sites": [["Ca", "2a", 0, 0, 0], ["Yb", "2b", 0, 0.5, 0.0959], ["Zn", "4d", 0, 0.1886, 0.3856], ["Zn", "4d", 0, 0.3066, 0.7144]], "relaxed_in": "r²SCAN", "starting_structure": "a calculated one from the Open Quantum Materials Database"}, "values": {"filled_shells": {"Yb 5d": {"electrons_per_atom": 2.7, "centre_eV": -2.52, "lower_mark_eV": -6.4, "upper_mark_eV": -0.3}, "Yb 4f": {"electrons_per_atom": 13.8, "centre_eV": -0.35, "lower_mark_eV": -0.5, "upper_mark_eV": -0.3}, "Zn 3d": {"electrons_per_atom": 10.0, "centre_eV": -7.34, "lower_mark_eV": -7.7, "upper_mark_eV": -6.9}}, "states_at_the_fermi_level_per_eV_per_atom": 0.63, "mean_states_per_eV_per_atom_in_ranges_from_the_fermi_level": {"−1.5 to 0 eV": 1.97, "−0.3 to 0 eV": 1.86, "0 to 0.3 eV": 0.57, "0 to 1.5 eV": 0.44}, "shares_at_the_fermi_level_percent": {"Yb 4f": 26, "Yb 5d": 22, "Ca 3d": 14, "Zn 3d": 1, "the rest": 37}, "states_at_the_fermi_level_per_eV_per_atom_of_its_element": {"Ca 3d": 0.52, "Yb 5d": 0.85, "Yb 4f": 1.0, "Zn 3d": 0.006}}, "ground_state": {"method": "r²SCAN", "program": "our DFT code", "energy_above_hull_meV_per_atom": 4, "magnetic_order": "none"}, "notes_on_the_results": {"notes": ["Within 1.5 eV of the Fermi level the density of states, per eV and atom and averaged over about 0.1 eV, is highest (10.44) at −0.35 eV. It stays above half of that from −0.47 to −0.23 eV. Within 1.5 eV of the Fermi level it is lowest (0.28) at +1.25 eV.", "The remaining notes are on the crystal's structure and ground state.", "Spin–orbit coupling takes the ground state's density of states at the Fermi level from 0.63 to 0.88 per eV per atom. So large a change may come from a sharp peak, and is then unreliable."]}, "run_times": {"this_property": ["Our DFT code, r²SCAN single point with density of states, 2 runs (6 atoms, 9×9×9 k-mesh, 17×17×17 k-mesh for the density of states): 57 to 69 s each on 16 vCPUs (Intel Xeon).", "Of these, the runs added for the analysis of the shells (methods run: r²SCAN) used 15 vCPU-minutes.", "Of these, the runs added for the analysis of the Fermi level (methods run: r²SCAN) used 18 vCPU-minutes.", "A calculation may also rest on runs that weren't added for it."]}}